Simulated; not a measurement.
{"formula": "ZrHg3", "space_group": "Pm-3m", "property": "orbital make-up of the electronic states", "method": {"name": "r²SCAN, with Löwdin's projections of the states", "program": "our DFT code", "known_error": "In our tests on 61 crystals, our DFT code and VASP agreed within 0.05 eV on a centre and 1 point on a share nine times in ten, but another choice of orbitals often changes a share by 10 to 60% of itself, and typically moves a centre by 0.1 eV, or by 0.3 for an early metal's d and 0.7 for a metal's p."}, "notes": ["Our DFT code projects the states on free atoms' orbitals, made orthogonal by Löwdin's method, and our own script averages over energy, so counts and shares are approximate.", "A shell's centre is the mean energy of the middle 80% of its filled states, over all its element's atoms, and its marks are the means around their 10% and 90% points. Its count includes its share of the bonds, so a formally empty shell has one too.", "Energies are from the Fermi level, and states are counted down to −17 eV. A shell may have gaps between its marks, so its centre is a mean and needn't be a level. Weight in a distant band can pull a mark far out, and the centre too.", "Densities of states are of both spins, and are converged to about 5%, except beside narrow peaks and in dips. Those at the Fermi level are averaged over about 0.1 eV, so beside a steep edge they take in its tail.", "The rest of the states lies in shells that aren't named, such as most elements' outer s, or in no orbital, as between the atoms. Most metals' empty p shells aren't projected on, so their neighbours' counts and shares take in part of that weight.", "These states are calculated without spin–orbit coupling, which would split Hg 5d."], "caution": "The crystal's structure or ground state is in some doubt; see the notes after the results.", "structure": {"cell": {"a": 4.409}, "sites": [["Zr", "1a", 0, 0, 0], ["Hg", "3c", 0, 0.5, 0.5]], "relaxed_in": "r²SCAN", "starting_structure": "a measured one from the Crystallography Open Database"}, "values": {"filled_shells": {"Zr 4d": {"electrons_per_atom": 3.6, "centre_eV": -1.52, "lower_mark_eV": -6.6, "upper_mark_eV": -0.1}, "Hg 5d": {"electrons_per_atom": 9.9, "centre_eV": -7.48, "lower_mark_eV": -8.3, "upper_mark_eV": -6.5}}, "states_at_the_fermi_level_per_eV_per_atom": 0.81, "mean_states_per_eV_per_atom_in_ranges_from_the_fermi_level": {"−1.5 to 0 eV": 0.62, "−0.3 to 0 eV": 0.94, "0 to 0.3 eV": 0.6, "0 to 1.5 eV": 0.37}, "shares_at_the_fermi_level_percent": {"Zr 4d": 74, "Hg 5d": 3, "the rest": 22}, "states_at_the_fermi_level_per_eV_per_atom_of_its_element": {"Zr 4d": 2.4, "Hg 5d": 0.037}}, "ground_state": {"method": "r²SCAN", "program": "our DFT code", "energy_above_hull_meV_per_atom": 6, "magnetic_order": "none"}, "notes_on_the_results": {"notes": ["Within 1.5 eV of the Fermi level the density of states, per eV and atom and averaged over about 0.1 eV, is highest (0.98) at −0.20 eV. It stays above half of that from −0.88 to +0.23 eV. Within 1.5 eV of the Fermi level it is lowest (0.26) at +1.45 eV.", "The remaining notes are on the crystal's structure and ground state.", "Learned potentials relaxed some other structures of this formula and put them higher, and DFT didn't calculate them, so one may still be lower."]}, "run_times": {"this_property": ["Our DFT code, r²SCAN single point with density of states (4 atoms, 8×8×8 k-mesh, 15×15×15 k-mesh for the density of states): 7 s on 4 vCPUs (AMD EPYC)."]}}